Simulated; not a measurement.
{"molecule": "TaCl4(hfac)", "what": "The cross section and rate for the ionisation of tetrachloro(hexafluoroacetylacetonato)tantalum by electrons, with its polarisability, in the gas", "formula": "C5HCl4F6O2Ta", "ligands": {"hfac": "hexafluoroacetylacetonato"}, "about": "Each species is calculated as one molecule in vacuum, in its lowest form found. Molecules are chosen to fill series, and some have never been made.", "series": ["The ions of TaCl4X, in the gas"], "method": {"structure": "The lowest form found of the neutral, a singlet, from starts that the learned potential OrbMol-v2 proposed. It was relaxed in ωB97X-D3(BJ), in PySCF.", "cross_section": "The binary-encounter-Bethe (BEB) model of Kim and Rudd (Phys. Rev. A 50, 3954), a formula with no fitted constant, on the binding and kinetic energies of Hartree–Fock orbitals from PySCF 2.15.1. Those are in def2-TZVP. The level with the largest share (98%) of the orbital that ωB97X-D3(BJ)'s ion lacks is moved to ωB97M-V's vertical ionisation energy, as is any that lies above that, and the others keep Hartree–Fock's energies, which are often too deep. The rates depend strongly on those levels, so they're rougher than the peak. It's the total over all the ions that a collision gives, but leaves out excitation followed by autoionisation. Orbitals of like energies are listed together. Atoms beyond Ne have that basis uncontracted, and SBKJC core potentials, after Huo and Kim (Chem. Phys. Lett. 319, 576). Ionisation from those cores is left out.", "on_G₀W₀'s_levels": "The same sum, on ωB97X-D3(BJ)'s orbitals in that basis, with their binding energies from PySCF's G₀W₀ (density-fitted, by analytic continuation), and with no level moved. Each estimates a band of the photoelectron spectrum, without spin–orbit coupling, though beyond about 20 eV a real band often breaks up into satellites. Levels that DFT puts deeper than 40 eV only keep DFT's energies, and are marked so. A level's make-up is Löwdin's, in the free atoms' orbitals.", "dipole_and_polarisability": "ωB97M-V without its VV10 term, in PySCF, with all electrons in x2c-TZVPPall and diffuse functions. The polarisability is the electronic part alone, from the dipole in small static fields."}, "checks_against_measurements": ["On 1 measured peak cross section of a transition metal's compound, BEB on Hartree–Fock's levels is off by 0.30 Å² (2.0%), but that is too few to judge. BEB on G₀W₀'s levels is off by 9.7%.", "The rates, and the cross sections away from the peak, aren't checked.", "On 23 measured first photoelectron bands of transition metals' compounds (mostly closed shells), G₀W₀ is off by a mean of 0.25 eV (2.6%) and at most 0.7 eV, which passes the limit of 5% that was set beforehand. Their deeper levels aren't checked.", "On 16 measured polarisabilities (of hydrides, halides, three metallocenes and OsO4), ωB97M-V is off by a mean of 0.31 Å³ (3.6%), which passes the limit of 6% that was set beforehand, as do its trends. It had no case like this one, so this counts as unchecked."], "vertical_ionisation_energy_eV": {"ωB97M-V": 10.45, "PBE0-D3(BJ)": 10.26, "r²SCAN-D4": 10.04, "B2GP-PLYP-D3(BJ)": 10.53}, "Hartree–Fock_orbitals_[binding_eV,kinetic_eV,electrons]": [[11.5, 40.6, 2, "moved to the ionisation energy"], [12.4, 25.5, 4], [12.8, 25.2, 4], [13.1, 25.2, 2], [13.7, 27.1, 2], [14.1, 56.6, 2], [14.3, 25.6, 4], [14.6, 22.0, 2], [15.2, 31.0, 2], [15.5, 37.3, 2], [15.9, 32.2, 2], [16.2, 47.9, 2], [17.4, 53.7, 2], [17.8, 59.3, 2], [18.1, 72.1, 2], [18.4, 55.2, 2], [18.7, 94.5, 4], [19.2, 88.4, 8], [19.8, 59.2, 2], [20.3, 82.5, 8], [21.3, 58.8, 2], [22.5, 58.9, 2], [22.5, 66.0, 2], [23.5, 74.5, 8], [24.8, 61.6, 2], [25.8, 70.3, 2], [28.1, 67.8, 2], [29.3, 61.8, 2], [29.6, 15.9, 4], [30.2, 16.8, 4], [31.4, 48.4, 2], [40.4, 71.4, 4], [45.6, 105.0, 8], [48.2, 91.0, 4], [54.0, 46.8, 6], [93.2, 36.3, 2], [309.9, 436.0, 6], [314.5, 436.5, 4], [561.9, 794.3, 4], [717.8, 1013.4, 12]], "BEB_cross_section_Å²": {"12 eV": 0.161, "15 eV": 1.67, "20 eV": 6.39, "30 eV": 15.3, "50 eV": 24.6, "70 eV": 27.9, "100 eV": 28.6, "200 eV": 24.6, "500 eV": 15.4, "1000 eV": 9.6}, "its_peak": {"eV": 94, "Å²": 28.7}, "BEB_rate_coefficient_for_Maxwellian_electrons_m³_per_s": {"kT = 2 eV": {"value": 2.5e-16, "with_the_methods'_highest_and_lowest_ionisation_energies": [2.4e-16, 2.7e-16]}, "kT = 3 eV": {"value": 2.7e-15, "with_the_methods'_highest_and_lowest_ionisation_energies": [2.7e-15, 2.8e-15]}, "kT = 5 eV": {"value": 2.3e-14, "with_the_methods'_highest_and_lowest_ionisation_energies": [2.3e-14, 2.4e-14]}, "kT = 10 eV": {"value": 1.5e-13, "with_the_methods'_highest_and_lowest_ionisation_energies": [1.5e-13, 1.5e-13]}}, "on_G₀W₀'s_levels": {"G₀W₀_levels_[binding_eV,kinetic_eV,electrons,make-up]": [[10.7, 45.1, 2, "45% C 2p, 35% O 2p"], [11.5, 26.0, 4, "97% Cl 3p"], [11.7, 28.7, 4, "90% Cl 3p"], [12.1, 35.9, 2, "75% Cl 3p"], [12.2, 49.7, 2, "44% Cl 3p, 32% O 2p"], [12.7, 27.8, 2, "79% Cl 3p"], [12.9, 37.2, 2, "62% Cl 3p, 22% O 2p"], [13.2, 27.8, 2, "68% Cl 3p"], [13.4, 23.1, 2, "77% Cl 3p"], [13.7, 39.1, 2, "59% Cl 3p"], [14.0, 34.7, 2, "68% Cl 3p"], [14.1, 42.4, 2, "44% Cl 3p"], [14.5, 26.2, 2, "72% Cl 3p"], [15.6, 74.4, 6, "55% F 2p, 22% O 2p"], [16.1, 93.3, 6, "95% F 2p"], [16.5, 77.9, 4, "68% F 2p"], [16.6, 89.0, 2, "90% F 2p"], [17.1, 75.7, 2, "72% F 2p"], [17.2, 57.9, 2, "40% F 2p, 29% O 2p"], [17.5, 53.5, 2, "28% C 2p, 26% F 2p"], [17.6, 83.0, 6, "93% F 2p"], [18.6, 57.1, 2, "47% C 2p, 23% O 2p"], [19.6, 60.9, 4, "36% O 2p, 22% F 2p"], [21.1, 75.2, 8, "68% F 2p"], [21.8, 62.8, 2, "43% F 2p, 33% C 2p"], [22.8, 73.8, 2, "48% F 2p"], [24.5, 69.0, 2, "32% F 2p, 25% C 2p"], [24.8, 16.2, 6, "91% Cl 3s"], [25.4, 62.9, 2, "31% C 2p, 26% C 2s"], [25.5, 19.5, 2, "75% Cl 3s"], [26.5, 46.7, 2, "44% C 2s, 26% C 2p"], [33.9, 72.2, 4, "56% O 2s"], [38.9, 105.3, 8, "81% F 2s"], [40.5, 89.3, 4, "67% F 2s, 22% C 2s", "DFT's"], [48.6, 46.6, 6, "97% Ta 5p", "DFT's"], [83.2, 36.7, 2, "98% Ta 5s", "DFT's"], [283.3, 435.4, 6, "99% C 1s", "DFT's"], [287.6, 435.9, 4, "100% C 1s", "DFT's"], [525.3, 793.7, 4, "100% O 1s", "DFT's"], [675.7, 1012.8, 12, "100% F 1s", "DFT's"]], "BEB_cross_section_Å²": {"12 eV": 0.277, "15 eV": 2.98, "20 eV": 9.33, "30 eV": 20.1, "50 eV": 30.5, "70 eV": 33.8, "100 eV": 34.2, "200 eV": 28.8, "500 eV": 17.8, "1000 eV": 11.1}, "its_peak": {"eV": 88, "Å²": 34.4}, "BEB_rate_coefficient_for_Maxwellian_electrons_m³_per_s": {"kT = 2 eV": 4.1e-16, "kT = 3 eV": 4.2e-15, "kT = 5 eV": 3.3e-14, "kT = 10 eV": 2e-13}, "agreement": "Its first level, at 10.68 eV, is 2% above ωB97M-V's vertical ionisation energy. Its peak is 20% above that on Hartree–Fock's levels, and its rate at kT = 3 eV is 54% above theirs."}, "in_ωB97M-V": {"dipole_moment_D": 2.12, "mean_polarisability_Å³": 26.0}, "atoms_in_ωB97X-D3(BJ)_Å": "Ta 0.000 0.000 0.000; Cl 0.527 -0.286 -2.240; Cl 2.096 0.602 0.622; Cl -0.938 2.045 -0.281; Cl -0.778 -0.288 2.164; F 1.882 -4.327 -0.577; C 0.791 -4.368 0.194; F 1.170 -4.403 1.476; F 0.121 -5.497 -0.081; C -0.077 -3.115 -0.057; O 0.533 -2.031 0.153; C -1.404 -3.252 -0.466; C -2.187 -2.116 -0.674; C -3.661 -2.259 -1.113; F -4.459 -1.660 -0.224; F -3.832 -1.678 -2.306; F -4.025 -3.545 -1.212; O -1.816 -0.918 -0.539; H -1.829 -4.241 -0.616", "run_times": ["ωB97X-D3(BJ) relaxations of a neutral species, with its vibrations, and its single points in four functionals and with spin–orbit coupling, and its ions at that structure, its Hartree–Fock orbitals and its dipole in small fields, in PySCF (19 atoms): 3,430 s on 32 vCPUs (AMD EPYC).", "ωB97X-D3(BJ) single points of a neutral and its cation, with the neutral's Hartree–Fock orbitals and G0W0 levels, in PySCF (19 atoms): 1,273 s on 32 vCPUs (AMD EPYC)."]}